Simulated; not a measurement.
{"formula": "Cs3B6H12Se4Br", "space_group": "P6_3mc", "property": "point defect", "of": {"defect": "Se vacancy", "site": ["Se", "2b", "1/3", "2/3", 0.2765]}, "method": {"name": "r²SCAN supercell at one k-point, searched from several starting structures in PBEsol, corrected for its size, and set against HSE06's band edges", "program": "VASP 6.6.1, with our DFT code for the band edges and the permittivity, and pydefect 0.10.1 for the correction", "known_error": "Seven anion vacancies' levels were 0.6 eV from measured ones on average; formation energies were 0.5 eV off for Schottky and Frenkel pairs, nearly all in halides, and a like calculation of neutral oxygen vacancies was 0.8 eV off."}, "notes": ["Charges from +2 to 0 were calculated, in a supercell of 104 atoms whose images lie 10.7 Å apart. There, at one mean-value k-point, away from Γ, VASP relaxed nine defect structures with PBEsol, and then, with r²SCAN, the best at each charge that the defect held. A relaxation stops, often at its first step in the second functional, once it is predicted to gain under 4 meV more in the first or 8 meV in the second, and that gain is counted. One that runs out of steps may have up to 50 meV left. The size correction (after Kumagai and Oba) uses a static permittivity of 5.4 to 5.9 by axis.", "The remaining notes are on the crystal's structure and ground state.", "The gap in r²SCAN is typically 20 to 30% too narrow, by our tests."], "caution": "Some of these results are doubtful; see the notes after them.", "values": {"host_band_gap_eV": 5.62, "stable_charges": [1, 0], "further_charges_may_be_stable": true, "transition_levels": [{"charges": "+1/0", "above_valence_band_eV": 0.35, "below_conduction_band_eV": 5.27}], "formation_energy_with_fermi_level_at_valence_band_top_eV": {"+2": 1.99, "+1": 1.33, "0": 1.68}, "formation_energy_with_fermi_level_in_mid_gap_eV": 1.68, "growth_for_these_energies": {"chemical_potentials_from_elements_at_0_K_eV": {"Se": -0.09}, "in_equilibrium_with": ["solid CsBr from the Materials Project", "solid Cs₃(B₁₂H₁₂)Br from the Materials Project", "solid BSe₂ from the Materials Project", "solid Cs₄B₉Se₉ from the Materials Project"]}, "unpaired_electrons": {"+1": 1, "0": 0}, "capture_of_a_carrier": {"charge_before": 1, "captures": "electron", "zero_phonon_line_eV": 5.27, "relaxation_energy_eV": 1.1, "mean_phonon_energy_meV": 94, "huang_rhys_factor": null, "classical_barrier_to_nonradiative_capture_eV": 3.96, "emission_peak_if_radiative_eV": 4.17, "emission_width_at_300_K_eV": 0.78}}, "structure": {"cell": {"a": 10.721, "c": 8.887}, "sites": [["Cs", "6c", 0.1558, 0.8442, 0], ["B", "6c", 0.2308, 0.7692, 0.3657], ["B", "6c", 0.4363, 0.5637, 0.6689], ["H", "6c", 0.4338, 0.5662, 0.8046], ["H", "6c", 0.4963, 0.5037, 0.6174], ["H", "12d", 0.1076, 0.4044, 0.3236], ["Se", "2b", "1/3", "2/3", 0.2765], ["Se", "6c", 0.2258, 0.7742, 0.5969], ["Br", "2a", 0, 0, 0.254]], "relaxed_in": "r²SCAN", "starting_structure": "a calculated one from the Materials Project"}, "ground_state": {"method": "r²SCAN", "program": "our DFT code", "energy_above_hull_meV_per_atom": 0, "magnetic_order": "none"}, "notes_on_the_results": {"notes": ["Aligned by the mean electrostatic potential, HSE06's valence-band top lies 0.38 eV below r²SCAN's, and its conduction-band bottom 0.23 eV above r²SCAN's, whose gap is 5.01 eV with the supercell's settings. Unless it is said below, a deep level stays put while those edges move, so its depth changes by that edge's shift.", "At a charge of +1, with one unpaired electron and 69% of the atoms' spin on two B, one H atom nearby moves 2.6 Å, into the empty site, and then has 1 B at 1.20 Å, while 2 other H atoms move 1.5 to 2.6 Å. At a charge of 0, one H atom nearby moves 2.5 Å, into the empty site, and then has 2 B at 1.30 to 1.33 Å, while 2 other H atoms move 1.5 to 2.5 Å.", "By these energies the crystal can't form from Br₂ and H₂ at 1000 K and 1 bar (−1.08 eV for Br and −0.71 eV for H), so the growth that needs the least of those gases is taken, whether or not it is the best.", "At a charge of +1 the defect can capture an electron from the conduction-band bottom, which frees 5.27 eV. The atoms then move, by 4.8 amu^½ Å in mass-weighted distance, and give 1.10 eV to phonons, so the emission peaks at 4.17 eV. Of that relaxation, 0.23 eV is the correction for the cell's size, mostly for the ions' polarisation beyond it. The motion and its forces are only those within the cell. By the forces that set off that motion, the phonons' mean energy is 94 meV, and so the Huang–Rhys factor is 12. That makes the band 0.76 eV wide at half its height in the cold, and 0.78 eV at 300 K. The two states' parabolas cross 4.0 eV up, which is the classical barrier to capture without light. Any error in HSE06's gap passes into these energies. Stiff modes rule the phonons' mean energy, and far softer ones the atoms' motion, so that Huang–Rhys factor can't be trusted. The electron is taken from its band's edge, though by this method it first traps itself in this crystal, by 0.77 eV, which would lower the zero-phonon line by as much. In our tests in GaN, this method's emission peaks were 0.15 to 0.9 eV too low.", "It didn't settle on every site, so a lower one may have been missed. No run was made at a negative charge, since the search stops where PBEsol shows no level of the defect's own for more electrons, so such a state isn't ruled out.", "With the Fermi level at the valence-band top, Br on Se's site and a distant vacancy of Br together cost 2.0 eV less, so there this vacancy may turn into such a pair. A separate search, for the crystal's doping limits, found this defect lower, with a formation energy at the valence-band top of 6.42 eV at a charge of −1 and 11.97 eV at −2, though perhaps on another site. So a stable charge or a level may be missing or wrong here.", "At a charge of +2, where it isn't stable, the last carriers may be the band's own, which only so small a cell holds near the defect. The level (+1/0) lies inside r²SCAN's own valence band, and would leave the gap if it moved with that edge to HSE06's. By this method, the last hole at a charge of +1 is bound hardly more deeply, if at all, than one that traps itself in the perfect crystal, which gains 0.59 eV with its self-interaction avoided. So it may belong or pass to the host, and that charge may not be stable. Only the nearest neighbours are listed, so longer bonds may be left out. HSE06 often makes so wide a gap too narrow, by a few tenths of an eV or, in the widest, by over 2 eV, so levels may lie further from one edge or both than is given, and one just inside the true gap may be missed. The edges' error also passes into the formation energies of charged states, and of those with a shallow or localised carrier."]}, "run_times": {"this_property": ["Our DFT code, r²SCAN single point (52 atoms, 3×3×3 k-mesh): 54 s on 4 vCPUs (Intel Xeon).", "Our DFT code, HSE06 single point with band energies (52 atoms, 12 k-points, bands at 2 k-points): 2.2 min on 32 vCPUs (AMD EPYC).", "Our DFT code, r²SCAN single point with band energies (52 atoms, 36 k-points, bands at 4 k-points): 12 s on 16 vCPUs (AMD EPYC).", "Our DFT code, r²SCAN DFPT Γ-point phonons, permittivity and Born charges with their ground state (52 atoms, 3×3×3 k-mesh, further k-points of its own for the field's response): 4.3 min on 16 vCPUs (Intel Xeon).", "pydefect, finite-size charge corrections, 8 runs: 2 to 3 s each on 4 vCPUs (AMD EPYC), summing to 20 s.", "Its runs, timed or not, include those on the perfect crystal, and any on an element, but not those behind its hull of competing phases."]}}